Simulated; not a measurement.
{"formula": "TlBiHg2Br8", "space_group": "P-1", "property": "one free layer's structure and bands, and the energy to peel it off the crystal", "method": {"name": "r²SCAN+rVV10, with HSE06 for the gap that is marked so", "program": "dft", "known_error": "In our tests its exfoliation energies lay within the wide scatter of measurements for three crystals and 35% under the one measurement for a fourth, the gaps of 11 monolayers were on average a fifth narrower than tunnelling spectra give on a substrate (which itself narrows them), and the ionisation energies of three dichalcogenides were within 0.15 eV of the usual values on a substrate, so that with the narrow gaps their affinities came out 0.4 to 0.6 eV too large, while wide-gap BN's ionisation energy was 1.5 eV too small. Those tests were all without HSE06."}, "notes": ["The layer's other figures leave out spin–orbit coupling.", "The layer was relaxed with about 14 Å of vacuum between its images, keeping its symmetry, and wasn't tested for distortions or unstable vibrations. Its cell is converged to about 0.3% by its stress, with any steps made between relaxations in fixed cells.", "The space group and the ground state are the bulk crystal's, as are the sizes of the errors in the later notes, though their warnings about the method hold for the layer too."], "caution": "Some of these results are doubtful; see the notes after them.", "structure": {"free_layer": {"layer_group_in_its_standard_setting": "p-1", "cell": {"a": 6.749, "b": 9.54, "gamma": 91.72}, "columns": ["element", "x", "y", "height_Å"], "atoms": [["Tl", 0.0, 0.0, 0.0], ["Bi", 0.0, 0.5, 0.0], ["Hg", 0.4028, 0.7431, -1.459], ["Hg", 0.5972, 0.2569, 1.459], ["Br", 0.305, 0.4869, -2.026], ["Br", 0.3918, 0.9973, -1.981], ["Br", 0.8207, 0.7121, -1.593], ["Br", 0.7641, 0.2805, -1.194], ["Br", 0.2359, 0.7195, 1.194], ["Br", 0.1793, 0.2879, 1.593], ["Br", 0.6082, 0.0027, 1.981], ["Br", 0.695, 0.5131, 2.026]], "relaxed_in": "r²SCAN+rVV10"}, "bulk_crystal": {"cell": {"a": 6.766, "b": 6.976, "c": 9.633, "alpha": 112.97, "beta": 91.76, "gamma": 102.75}, "sites": [["Tl", "1a", 0, 0, 0], ["Bi", "1b", 0, 0, 0.5], ["Hg", "2i", 0.4826, 0.2306, 0.7966], ["Br", "2i", 0.0849, 0.7101, 0.2109], ["Br", "2i", 0.1626, 0.7999, 0.6674], ["Br", "2i", 0.4051, 0.2701, 0.547], ["Br", "2i", 0.4855, 0.2766, 0.0699]], "relaxed_in": "r²SCAN+rVV10", "starting_structure": "a calculated one from the Alexandria database"}}, "values": {"exfoliation_energy_meV_per_Å2": 13.4, "exfoliation_energy_meV_per_atom": 73, "layer_band_gap_eV": 2.69, "layer_gap_is_direct": true, "layer_valence_top_at": "Γ", "layer_conduction_bottom_at": "Γ", "layer_band_gap_hse06_eV": 3.36, "layer_band_gap_with_spin_orbit_eV": 2.47, "layer_ionisation_energy_eV": 6.91, "layer_electron_affinity_eV": 4.23, "layer_magnetic_order": "none", "layer_thickness_between_outermost_nuclei_Å": 4.05, "layer_strain_when_freed_percent": {"least": -1.0, "greatest": -0.2}, "layer_spacing_in_the_crystal_Å": 6.21, "shortest_contact_between_layers_Å": 3.12}, "ground_state": {"method": "r²SCAN+rVV10", "program": "dft", "energy_above_hull_meV_per_atom": 54, "magnetic_order": "none"}, "notes_on_the_results": {"notes": ["Where the edges lie is less sure than the gap, since other valleys may come close.", "In HSE06, by the DFT code, at the same positions and without spin–orbit coupling, the layer's gap is 3.36 eV, direct or nearly so. The crystal's gap in HSE06 is 2.89 eV.", "In the DFT code's r²SCAN+rVV10, the layer's gap is 2.47 eV with spin–orbit coupling and 2.69 eV without.", "The shortest contact between the crystal's layers is Hg–Br, which may be partly a chemical bond, unlike those in the van der Waals crystals of our tests.", "The remaining notes are on the crystal's structure and ground state.", "The crystal's relaxation moved far from the starting structure.", "Spin–orbit coupling narrows the gap in r²SCAN+rVV10 little, if at all. In our tests on such compounds of Pb, Bi or Po, that gap was typically 20 to 30% narrower than HSE06's, which may itself be too wide."]}, "run_times": {"this_property": ["r²SCAN+rVV10 single point, 15 runs (12 atoms, 60 k-points): 5 to 17 s each on 16 vCPUs, summing to 2.5 min.", "r²SCAN+rVV10 single point, 3 runs (12 atoms, cell with vacuum): from 10 s (6 k-points) to 28 s (12 k-points) on 4 vCPUs, summing to 66 s.", "r²SCAN+rVV10 relaxation in a fixed cell, 5 runs (12 atoms, 12 k-points, cell with vacuum): from 15 s to 29 s (both of those: 7 steps) on 16 vCPUs (Intel Xeon), summing to 1.9 min.", "r²SCAN+rVV10 single point with band energies, 4 runs (12 atoms, cell with vacuum): from 13 s (8 k-points, bands at 16 k-points) to 20 s (8 k-points, bands at 40 k-points) on 16 vCPUs (Intel Xeon), summing to 70 s.", "HSE06 single point with band energies (12 atoms, 4 k-points, bands at 3 k-points, cell with vacuum): 11 s on 32 vCPUs (AMD EPYC).", "HSE06 single point with band energies (12 atoms, 24 k-points, bands at 2 k-points): 21 s on 16 vCPUs (Intel Xeon).", "r²SCAN+rVV10+SOC single point with band energies, 2 runs (12 atoms, 6 k-points, cell with vacuum): 22 s (with a search for the band edges over many further k-points) and 42 s (bands at 12 k-points) on 16 vCPUs (Intel Xeon).", "Together these used 2.0 vCPU-hours."]}}